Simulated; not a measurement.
{"formula": "Na2CdGe2Se6", "space_group": "Cc", "property": "relaxed structure and ground state", "method": {"name": "rev-vdW-DF2", "program": "VASP 6.6.1", "in_general": "The crystal is relaxed with density functional theory in VASP, a plane-wave PAW code, using rev-vdW-DF2, a nonlocal van der Waals functional, with spin. DFT starts from a learned potential's guess (PET-MAD or PET-OMat) where that lies near the starting structure, and from the starting structure too where the guess goes far. A few collinear magnetic orders are tried wherever a moment survives, and the relaxation keeps the starting symmetry unless such an order lowers it. All this is at 0 K, for perfectly ordered crystals, without zero-point energy, spin–orbit coupling or a Hubbard U. VASP gives the energies, forces and stresses, and our own optimiser moves the atoms and the cell, with the stress corrected for the finite cutoff."}, "structure": {"cell": {"a": 7.584, "b": 13.306, "c": 12.188, "beta": 98.32}, "sites": [["Na", "4a", 0, 0.0041, 0], ["Na", "4a", 0.1059, 0.2996, 0.6336], ["Cd", "4a", 0.1666, 0.2515, 0.2932], ["Ge", "4a", 0.0484, 0.3594, 0.0118], ["Ge", "4a", 0.3581, 0.0224, 0.7633], ["Se", "4a", 0.0853, 0.0586, 0.273], ["Se", "4a", 0.1302, 0.4325, 0.844], ["Se", "4a", 0.3155, 0.347, 0.1363], ["Se", "4a", 0.3397, 0.1887, 0.8207], ["Se", "4a", 0.373, 0.2876, 0.4851], ["Se", "4a", 0.3889, 0.0047, 0.0695]], "relaxed_in": "rev-vdW-DF2", "starting_structure": "a measured one from the Crystallography Open Database", "before_relaxation": {"space_group": "Cc", "cell": {"a": 7.589, "b": 13.182, "c": 12.069, "beta": 98.83}, "sites": [["Na", "4a", 0, 0.0066, 0], ["Na", "4a", 0.1046, 0.2986, 0.6273], ["Cd", "4a", 0.1699, 0.2499, 0.2908], ["Ge", "4a", 0.0473, 0.3611, 0.0121], ["Ge", "4a", 0.3636, 0.0231, 0.764], ["Se", "4a", 0.0953, 0.0565, 0.2735], ["Se", "4a", 0.1267, 0.4323, 0.845], ["Se", "4a", 0.3107, 0.345, 0.1345], ["Se", "4a", 0.35, 0.1882, 0.82], ["Se", "4a", 0.3757, 0.2842, 0.4832], ["Se", "4a", 0.3901, 0.0022, 0.0713]]}}, "values": {"volume_Å3_per_atom": 27.66, "density_g_per_cm3": 4.24, "formation_energy_eV_per_atom": -0.577, "band_gap_eV": 1.28, "least_direct_gap_eV": 1.28, "magnetic_order": "none"}, "measured": ["Measured at an unlisted temperature: a = 7.589 Å, b = 13.182 Å, c = 12.069 Å and β = 98.83° (Li et al., Dalton Transactions, 2017; COD 7041836). The relaxed volume is 2.0% larger. In the measured cell, the relaxed fractional coordinates put every atom within 0.07 Å of its measured place."], "notes_on_the_results": {"notes": ["Relaxed Na₂CdGe₂Se₆: space group Cc, 22 atoms in the primitive cell, 27.66 Å³ per atom, 4.24 g/cm³", "Neighbours: Na1 has 6 Se at 2.93 to 3.38 Å. Na2 has 5 Se at 2.91 to 3.12 Å. Cd has 4 Se at 2.64 to 2.68 Å [CdSe₄ tetrahedron, angles 95 to 121°]. Ge1 and Ge2 have 4 Se at 2.33 to 2.46 Å [GeSe₄ tetrahedron, angles 97 to 117°]. Se1 and Se3 have 1 Ge at 2.35 Å, 1 Cd at 2.64 to 2.68 Å and 2 Na at 2.95 to 3.38 Å. Se2 and Se6 have 2 Ge at 2.43 to 2.46 Å (103 to 107° apart) and 2 Na at 2.95 to 3.29 Å. Se4 has 1 Ge at 2.33 Å, 1 Cd at 2.67 Å (Ge–Se–Cd 99°) and 1 Na at 3.06 Å. Se5 has 1 Ge at 2.36 Å, 1 Cd at 2.66 Å and 2 Na at 2.91 and 2.93 Å. The shortest Cd–Ge distance is 3.71 Å, Ge–Ge 3.83 Å and Na–Ge 3.91 Å.", "Formation energy: −0.577 eV per atom, from bcc Na (space group Im-3m), hcp Cd (space group P6_3/mmc), Ge (space group Fd-3m) and trigonal Se (space group P3_121).", "Magnetism: no moments survive from a start with parallel spins.", "Band gap (rev-vdW-DF2): 1.28 eV, direct, at Γ."]}, "run_times": {"this_calculation": ["The learned potential PET-MAD, first guess at the structure, which DFT may not use (22 atoms): 14 s on 4 vCPUs (AMD EPYC).", "VASP, rev-vdW-DF2 single point, 2 runs (22 atoms): 91 s (12 k-points, spin-polarised, light settings) and 2.3 min (40 k-points) on 32 vCPUs (AMD EPYC).", "The learned potential PET-OMat, finite-difference Hessian to precondition DFT's relaxation (22 atoms): 11 s on 4 vCPUs (AMD EPYC).", "VASP, rev-vdW-DF2 relaxation (22 atoms, 12 k-points, 4 steps): 3.3 min on 32 vCPUs (AMD EPYC).", "VASP, rev-vdW-DF2 single point with band energies (22 atoms, 18 k-points, bands at 50 k-points): 4.2 min on 32 vCPUs (AMD EPYC).", "Together these used 6.1 vCPU-hours."]}}